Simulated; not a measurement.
{"formula": "BeTe", "space_group": "F-43m", "property": "the elastic constants, and the bulk, shear and Young's moduli, in a hybrid", "method": {"name": "small strains in a hybrid, starting from the crystal as relaxed in PBE0", "program": "dft", "run_in": "PBE0", "as_run": ["The DFT code strained the relaxed crystal in PBE0. Its stresses are corrected for a coarse k-mesh by runs of r²SCAN."], "in_general": "The crystal is strained slightly along each independent direction, in the hybrid that relaxed it and its own magnetic order. Each cell's atoms are relaxed on a coarse k-mesh, and r²SCAN's change of stress on a fine one corrects for that, except in a magnetic or correlated insulator, or where a strain nearly closes r²SCAN's gap. The moduli are Hill's means at 0 K. The DFT code relaxes the crystal and each strained cell's atoms, and gives the stresses. Our own scripts combine them and fit the constants."}, "notes": ["The DFT code strained the relaxed crystal in PBE0. Its stresses are corrected for a coarse k-mesh by runs of r²SCAN."], "values": {"bulk_modulus_in_GPa": 61, "shear_modulus_in_GPa": 44, "Young's_modulus_in_GPa": 106}, "structure": {"cell": {"a": 5.634}, "sites": [["Be", "4a", 0, 0, 0], ["Te", "4c", 0.25, 0.25, 0.25]], "relaxed_in": "PBE0", "starting_structure": "a calculated one from the Materials Project"}, "notes_on_the_results": {"notes": ["Elastic constants in GPa (atoms relaxed under strains of about 1%): C₁₁ = 104, C₁₂ = 38.8, C₄₄ = 53.4.", "A polycrystal, by Hill's mean: bulk modulus 60.6 GPa, shear modulus 43.8 GPa, Young's modulus 106 GPa, Poisson's ratio 0.21.", "Held at the hybrid's lattice and not its own, and with its atoms relaxed, r²SCAN gives a bulk modulus of 62.2 GPa and a shear modulus of 43.5 GPa."]}, "run_times": {"this_calculation": ["r²SCAN relaxation in a fixed cell for the elastic constants, 3 runs (2 atoms, 432 k-points): from 2 s (1 step) to 7 s (3 steps) on 4 vCPUs (AMD EPYC), summing to 15 s.", "PBE0 relaxation in a fixed cell for the elastic constants, 2 runs (2 atoms, 5×5×5 k-mesh, 1 step): 6 to 7 s each on 16 vCPUs (AMD EPYC).", "r²SCAN single point for the elastic constants, 4 runs (2 atoms): from 1 s (5×5×5 k-mesh) to 2 s (432 k-points) on 4 vCPUs (AMD EPYC), summing to 6 s.", "Together these used 4.9 vCPU-minutes."]}}